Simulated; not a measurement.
{"subject": "SnO₂ with Hf on 2.08% of the Sn sites (5.7×10²⁰ cm⁻³)", "series": ["Dopants on 2.08% of the Sn sites of SnO₂ (5.7×10²⁰ cm⁻³)", "Hf on Sn in SnO₂"], "host": {"name": "SnO₂", "space_group": "P4_2/mnm", "conventional_vectors_ang": {"a": [4.759, 0.0, 0.0], "b": [0.0, 4.759, 0.0], "c": [0.0, 0.0, 3.201]}, "about": "Its lattice was relaxed beforehand in our DFT code, with r²SCAN.", "conduction_edge_at": "Γ", "valence_edge_at": "Γ"}, "cell": {"about": "One neutral dopant in a periodic cell with the undoped lattice, so the dopants form an ordered array, all of them substitutional, with no pairs, clusters or compensating defects. It doesn't show whether so much can be dissolved, or how much of it would be active in a real sample. In particular, one neutral dopant can't form a negative DX centre by taking another's electron.", "formula": "Sn47O96Hf", "nearest_dopants_apart_ang": 13.5, "vectors_ang": [[-9.519, 9.519, 0.0], [-9.519, -9.519, 0.0], [9.519, 0.0, 9.603]]}, "structure": {"method": "r²SCAN in VASP 6.6.1 (our patched build), on a k-mesh of 3×3×3, through Γ, with our own optimiser. PBEsol first relaxed 6 starts with no symmetry in a cell of 72 atoms: the dopant on its site, with its neighbours moved out or in, with a bond broken in either of two ways, and shaken. r²SCAN then relaxed the lowest few there, each with the symmetry that it nearly had, and the best once more with no symmetry and a bond stretched. The lowest, and up to three others that might be lower at this concentration, were then relaxed in this cell. A form with less symmetry is taken only if it's lower by about 0.03 eV. In r²SCAN, a dopant whose valence differs from the replaced atom's began with a moment, and unless one is given lost it, or was lower without it. A hybrid's own relaxation, which wasn't run, might trap a carrier that this leaves free.", "site": "Sn site, beside 6 O", "point_group": "mmm", "keeps_the_site's_symmetry": true, "dopant's_move_ang": 0.0, "bonds_ang": ["O 2.068", "O 2.068", "O 2.072", "O 2.072", "O 2.072", "O 2.072"], "the_replaced_atom's_bonds_ang": ["O 2.058", "O 2.058", "O 2.067", "O 2.067", "O 2.067", "O 2.067"], "atoms_near_the_dopant_ang": ["Hf 0.000 0.000 0.000", "O 1.462 1.462 0.000", "O -1.462 -1.462 0.000", "O -0.928 0.928 -1.604", "O -0.928 0.928 1.604", "O 0.928 -0.928 -1.604", "O 0.928 -0.928 1.604", "Sn 0.000 0.000 3.206", "Sn 0.000 0.000 -3.206", "O -3.302 1.455 0.000", "O -1.455 3.302 0.000", "O 1.455 -3.302 0.000", "O 3.302 -1.455 0.000", "Sn -2.381 2.381 -1.605", "Sn -2.381 2.381 1.605", "Sn 2.381 -2.381 -1.605", "Sn 2.381 -2.381 1.605", "Sn 2.386 2.386 1.598", "Sn -2.386 -2.386 1.598", "Sn -2.386 -2.386 -1.598", "Sn 2.386 2.386 -1.598", "O 1.455 1.455 3.196", "O -1.455 -1.455 3.196", "O -1.455 -1.455 -3.196", "O 1.455 1.455 -3.196"]}, "lattice_strain": {"method": "r²SCAN in VASP 6.6.1 (our patched build): the doped cell's stress, less the undoped cell's and corrected for the plane waves' cutoff and the forces left on its atoms, over the host's stiffness. This is the strain that would free the cell, to first order, averaged over the dopant's orientations. It includes the free carriers' own effect. The bands below are at the undoped lattice, and the gap's further change is the undoped host's under this strain, in r²SCAN.", "known_error": "Against measured lattices, for 17 dopants in Si, Ge, diamond, GaAs, GaSb and two oxides, the median error in the strain over the dopants' density was 0.25 Å³, or 9%, with every sign right, which passed our check. In those oxides, Nb's in SrTiO₃ was 1% too large, and Sn's in In₂O₃ 37% too small. It has no layered host.", "mean_linear_strain_percent": 0.02, "by_axis_percent": {"across c": 0.027, "along c": 0.006}, "linear_strain_over_the_dopants'_density_ang3": 0.35, "gap's_further_change_eV": -0.006}, "bands": {"method": "Each method is a self-consistent run in VASP 6.6.1 (our patched build) on the structure above, with a Gaussian smearing of 0.08 eV and no spin–orbit coupling. Our own script unfolds its orbitals by projecting them on the host's Bloch states. A doped cell's band edge is where most of the weight of the host's edge state has gone, so the dopant's own states may lie in the gap beyond it. Where the dopant splits degenerate states, an edge or valley is the mean of those that fold onto one k-point of the cell. Changes are from the same cell with no dopant, and an edge's own shift is against the mean potential at the cores of the host's atoms beyond the dopant's neighbours. A share on an atom is that of the weight within all the atoms' spheres. Carriers count as free where over half of their orbital (or 35%, if that gives a whole number of them) lies on the host's few states nearest the edge, or nearly all on its nearest dozen, and the edge itself holds some. Two filled orbitals that share one such state evenly count as one. The plane waves reach 430 eV, with the PAW files Hf_pv, O_GW and Sn_d. The array folds host states near the conduction edge onto each other, and the dopant's self-consistent potential mixes them. The scattering potential is the root-mean-square matrix element between those that first become nearly level, about 1.07 eV from the edge and 0.57 Å⁻¹ apart, times the cell's volume. Where a second band is nearly level at the same wavevector, the mean includes the element with it too, which may be zero by symmetry. In the Born approximation the rate of scattering between them goes as its square. It isn't a mobility, and says nothing of scattering between other states. It's left out where the dopant mixes them strongly with further levels. Levels are from the doped cell's valence edge, and their ranges are over the k-points that were run. The dopant's own are the states with over a quarter of their weight on it, within the energies that were looked at.", "known_error": "For 11 isovalent dopants in tetrahedral hosts and In₂O₃, HSE06's change of gap, with the lattice free, always had the measured sign, and a median error of 0.02 eV, or 18% (15 to 34% in the meta-GGAs). It missed our check on the differences between one host's dopants. In our tests on F in ZnO and Al in Si, a cutoff of 620 eV with finer grids moved the meta-GGAs' change of gap, Fermi level and mass by at most 1%. For Al in 54 atoms of Si, a finer k-mesh moved HSE06's by 3%, 1% and under 1%. The array's shape matters. For 147 dopants in two shapes of cell, scaled to one concentration, r²SCAN's change of gap differed by a median of 0.012 eV (28% of it), and for one in ten by over 0.04 eV, or more than its own size.", "r²SCAN, a meta-GGA": {"k_mesh": "3×3×3, through Γ", "spin": "It was run without spin.", "outcome": "It gives no free carriers.", "undoped_gap_eV": 1.787, "gap_change_eV": 0.078, "conduction_edge": {"shift_eV": 0.077, "weight_kept_percent": 98, "on_the_dopant_percent": 0.4}, "valence_edge": {"shift_eV": 0.0, "weight_kept_percent": 100, "on_the_dopant_percent": 0.0}, "gap_between_the_cell's_filled_and_empty_bands_at_the_k_points_run_eV": 1.865, "conduction_band_at_the_level_that_one_electron_for_each_dopant_would_reach": {"slope_over_the_undoped_band's": 0.99, "with_only_the_seven_nearest_put_down_to_the_array": 0.98, "with_the_array's_own_slowing": 0.97, "weight_kept_percent": 98, "on_the_dopant_percent": 0.3, "on_the_replaced_atom_when_undoped_percent": 1.1}, "scattering_potential_for_electrons_eV_ang3": 59.0}, "TASK, a meta-GGA made for band gaps": {"k_mesh": "3×3×3, through Γ", "spin": "It was run without spin.", "outcome": "It gives no free carriers.", "undoped_gap_eV": 2.654, "gap_change_eV": 0.08, "conduction_edge": {"shift_eV": 0.079, "weight_kept_percent": 98, "on_the_dopant_percent": 0.4}, "valence_edge": {"shift_eV": -0.001, "weight_kept_percent": 100, "on_the_dopant_percent": 0.0}, "gap_between_the_cell's_filled_and_empty_bands_at_the_k_points_run_eV": 2.734, "conduction_band_at_the_level_that_one_electron_for_each_dopant_would_reach": {"slope_over_the_undoped_band's": 0.99, "with_only_the_seven_nearest_put_down_to_the_array": 0.98, "with_the_array's_own_slowing": 0.97, "weight_kept_percent": 98, "on_the_dopant_percent": 0.3, "on_the_replaced_atom_when_undoped_percent": 1.2}, "scattering_potential_for_electrons_eV_ang3": 65.0}, "LAK, a meta-GGA made for gaps and bonding": {"k_mesh": "3×3×3, through Γ", "spin": "It was run without spin.", "outcome": "It gives no free carriers.", "undoped_gap_eV": 2.185, "gap_change_eV": 0.074, "conduction_edge": {"shift_eV": 0.074, "weight_kept_percent": 98, "on_the_dopant_percent": 0.4}, "valence_edge": {"shift_eV": 0.0, "weight_kept_percent": 100, "on_the_dopant_percent": 0.0}, "gap_between_the_cell's_filled_and_empty_bands_at_the_k_points_run_eV": 2.259, "conduction_band_at_the_level_that_one_electron_for_each_dopant_would_reach": {"slope_over_the_undoped_band's": 0.99, "with_only_the_seven_nearest_put_down_to_the_array": 0.99, "with_the_array's_own_slowing": 0.98, "weight_kept_percent": 98, "on_the_dopant_percent": 0.2, "on_the_replaced_atom_when_undoped_percent": 1.2}, "scattering_potential_for_electrons_eV_ang3": 60.0, "dopant's_own_levels": [{"shell": "d", "lies": "in the conduction band", "mean_eV": 5.18, "range_eV": [5.05, 5.38], "filled_percent": 0, "on_the_dopant_percent": 35}], "energies_looked_at_eV": [-1.2, 5.8]}, "no_result": {"HSE06": "It wasn't run in this cell."}, "agreement": "The methods agree on the number of free carriers. At the undoped lattice the gap widens in r²SCAN, TASK and LAK."}, "run_times": ["PBEsol relaxation of a doped cell in VASP, 6 runs (72 atoms): 264 to 1,118 s each on 8 vCPUs (AMD EPYC, Intel Xeon).", "r²SCAN relaxation of a doped cell in VASP, 4 runs (72 to 144 atoms): 933 to 4,350 s each on 32 vCPUs (AMD EPYC, Intel Xeon).", "r²SCAN bands of the doped cell in VASP (144 atoms): 2,118 s on 32 vCPUs (AMD EPYC).", "r²SCAN bands of the undoped cell in VASP (144 atoms): 1,412 s on 32 vCPUs (AMD EPYC).", "TASK bands of the doped cell in VASP (144 atoms): 2,324 s on 32 vCPUs (Intel Xeon).", "TASK bands of the undoped cell in VASP (144 atoms): 2,735 s on 32 vCPUs (Intel Xeon).", "LAK bands of the doped cell in VASP (144 atoms): 2,253 s on 32 vCPUs (AMD EPYC).", "LAK bands of the undoped cell in VASP (144 atoms): 1,776 s on 32 vCPUs (Intel Xeon).", "r²SCAN stress of the doped cell in VASP (144 atoms): 3,052 s on 32 vCPUs (AMD EPYC).", "r²SCAN stress of the undoped cell in VASP (144 atoms): 2,495 s on 32 vCPUs (Intel Xeon)."]}